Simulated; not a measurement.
{"formula": "GdUIr2", "space_group": "P2_1/m", "property": "relaxed structure and formation energy", "method": {"name": "r²SCAN", "program": "dft", "known_error": "On compounds of Pa to Cm in our tests, with or without rVV10, it missed over 50 measured formation enthalpies by 0.07 to 0.08 eV per atom and 147 volumes by 2.2% on average. Its competing phases and elements may have used any of our builds. Put on one zero, their energies agreed within 0.13 meV per atom in nine of ten, but about one magnetic run in fifty ended in another state."}, "notes": ["A learned potential took the relaxation's first steps, and DFT finished it. No distortion of lower symmetry was looked for, except any that an order of spins or orbitals brings, so the crystal may be unstable against one.", "The values with spin–orbit coupling rest on a further run, with no atom moved and the spins started along c. All the others leave it out. With Pa to Cm we haven't tested the coupling's effect on the formation energy against measurement, and it can differ much between functionals and between programs.", "The hull is built from a list of measured and predicted phases of these elements, in the same method. Most of those were relaxed by a learned potential and then loosely by DFT, which in a few left the potential's cell as it was.", "In our tests the cohesive energies of 22 transition metals missed by 0.4 eV per atom on average, and a compound carries its elements' errors in proportion.", "In our tests the cohesive energies of Th to Cm missed by up to 1 eV per atom.", "The states at the Fermi level are averaged over about 0.1 eV.", "A label such as Ir1 counts that element's sites, in the structure's order.", "Our list of phases has no other structure of this formula, so none was compared.", "A partly filled 5f shell has several states in r²SCAN, and a calculation can end in one that is up to 0.1 eV per atom above the lowest, with another gap and another ranking of the magnetic orders. In our tests, r²SCAN's volumes for metals with moments on uranium ran from 4% too small to 7% too large.", "The moments on uranium are the spins alone, without the orbital moment, which opposes the spin and is usually as large or larger. The real moments on uranium, and their order, may be quite different, and in many such metals they vanish.", "Uranium has no stable isotope, so this crystal is radioactive.", "DFT can miss strong correlation in the 5f bands of uranium, so the real states at the Fermi level may be quite different.", "r²SCAN can give a metal moments that are too large, or that the real one lacks, and can choose the wrong order."], "caution": "Some of these results are doubtful; see the notes after them.", "values": {"formation_energy_eV_per_atom": -0.796, "energy_above_hull_meV_per_atom": 0, "cohesive_energy_eV_per_atom": 6.73, "band_gap_eV": 0.0, "states_at_fermi_level_per_eV_per_atom": 0.67, "unenhanced_sommerfeld_coefficient_mJ_per_K2_per_mol_of_atoms": 1.59, "density_g_per_cm3": 15.09, "volume_Å3_per_atom": 21.45, "magnetic_order": "ferromagnetic", "kind_of_order_is_decided_in_this_method": false, "net_moment_μB_per_formula_unit": 9.02, "formation_energy_with_spin_orbit_eV_per_atom": -0.808, "band_gap_with_spin_orbit_eV": 0.0, "states_at_fermi_level_with_spin_orbit_per_eV_per_atom": 0.82, "dimensions_of_bonding": 3, "is_polar": false, "nearest_neighbours_Å": {"U–Ir": 2.73, "Gd–Ir": 2.95}, "neighbours": {"Gd": "7 Ir at 2.95 to 3.32 Å, 4 Gd (2 at 3.66 and 2 at 3.71 Å) and 4 U (2 at 3.71, 1 at 3.77 and 1 at 3.85 Å)", "U": "7 Ir at 2.73 to 3.17 Å, 4 U (2 at 3.69 and 2 at 3.73 Å) and 4 Gd (2 at 3.71, 1 at 3.77 and 1 at 3.85 Å)", "Ir1": "3 U (2 at 2.73 and 1 at 3.08 Å), 2 Ir at 2.91 Å and 4 Gd (2 at 2.95, 1 at 3.03 and 1 at 3.26 Å)", "Ir2": "4 U (2 at 2.74, 1 at 2.87 and 1 at 3.17 Å), 2 Ir at 2.91 Å and 3 Gd (2 at 2.95 and 1 at 3.32 Å)"}, "lowest_mixture_of_other_formulas": [{"formula": "UIr", "space_group": "Cmcm", "share_of_atoms": 0.5, "formation_energy_eV_per_atom": -0.68, "structure_is_from": "the Materials Project"}, {"formula": "Gd5Ir3", "space_group": "P4/ncc", "share_of_atoms": 0.286, "formation_energy_eV_per_atom": -0.761, "structure_is_by_analogy": true}, {"formula": "GdIr2", "space_group": "Fd-3m", "share_of_atoms": 0.214, "formation_energy_eV_per_atom": -0.828}], "energy_above_that_mixture_meV_per_atom": -61}, "structure": {"cell": {"a": 5.836, "b": 4.081, "c": 7.619, "beta": 108.99}, "sites": [["Gd", "2e", 0.2249, 0.25, 0.434], ["U", "2e", 0.2167, 0.25, 0.9269], ["Ir", "2e", 0.6769, 0.25, 0.271], ["Ir", "2e", 0.6981, 0.25, 0.8201]], "relaxed_in": "r²SCAN", "before_relaxation": {"source": "a guess, made by putting other elements into another crystal's structure, and relaxing or resizing it with learned potentials", "space_group": "P2_1/m", "cell": {"a": 5.768, "b": 4.168, "c": 7.595, "beta": 109.11}, "sites": [["Gd", "2e", 0.2292, 0.25, 0.4341], ["U", "2e", 0.2107, 0.25, 0.9235], ["Ir", "2e", 0.683, 0.25, 0.2685], ["Ir", "2e", 0.6927, 0.25, 0.8274]]}}, "notes_on_the_results": {"notes": ["The formation energy is relative to ferromagnetic hcp Gd, α-U and fcc Ir.", "The relaxed crystal is itself among the listed phases, one built by analogy with a form of SmUIr₂.", "The magnetic order is undecided, since the lowest states are too close to rank with confidence."]}, "run_times": {"relaxation_and_ground_state": ["The learned potential PET-OMat, first guess at the structure, which DFT may not use (8 atoms): 12 s on 4 vCPUs (AMD EPYC).", "r²SCAN single point, 8 runs (8 atoms, spin-polarised): from 38 s (60 k-points) to 2.1 min (200 k-points, light settings) on 4 vCPUs (Intel Xeon), summing to 9.2 min.", "r²SCAN single point, 26 runs (spin-polarised): from 11 s (16 atoms, 120 k-points, light settings) to 69 s (16 atoms, 280 k-points) on 16 vCPUs, summing to 15 min.", "r²SCAN relaxation, 2 runs (spin-polarised): 5.3 min (8 atoms, 240 k-points, 10 steps) and 8.8 min (16 atoms, 120 k-points, 8 steps) on 16 vCPUs (Intel Xeon).", "r²SCAN single point with band energies (8 atoms, 560 k-points, bands at 366 k-points, spin-polarised): 43 s on 16 vCPUs (Intel Xeon).", "r²SCAN single point with density of states (8 atoms, 120 k-points, 960-point k-mesh for the density of states, spin-polarised): 20 s on 16 vCPUs (Intel Xeon).", "r²SCAN+SOC single point with density of states (8 atoms, 120 k-points, 960-point k-mesh for the density of states): 1.8 min on 16 vCPUs (Intel Xeon).", "Together these used 9.0 vCPU-hours."]}}